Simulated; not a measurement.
{"formula": "PdC10N2H10Cl6", "space_group": "P-1", "property": "effective masses", "method": {"name": "r²SCAN+rVV10 without spin–orbit coupling or phonons, as the bare bands' conductivity masses, averaged over each edge's carriers at 300 K", "program": "The DFT code and BoltzTraP2 26.3.1"}, "notes": ["A carrier's mass is the harmonic mean over directions.", "The distance to the next band is the least at one k-point, among the states within 0.1 eV of the edge.", "A density-of-states mass gives the effective density of states at 300 K, and can lie under the conductivity mass where a band isn't parabolic.", "Values are capped at 50 mₑ. A heavier mass is only rough, and the interpolation's noise can make it far too light.", "Coordinates of k are in the reciprocal axes of the conventional cell.", "The remaining notes are on the crystal's structure and ground state.", "In a crystal of molecules, the gap in r²SCAN+rVV10 was typically 35 to 45% narrower than by G₀W₀ in our tests."], "values": {"electron_mass_mₑ": 4.2, "electron_masses_by_direction_mₑ": {"at 17° from [1−1−1]": 2.7, "at 10° from b": 3.2, "at 14° from [101]": 33}, "electron_density_of_states_mass_mₑ": 4.6, "effective_density_of_conduction_states_at_300_K_per_cm3": 2.5e+20, "conduction_bottom_at": "zone-boundary point k = (0.5, −0.5, 0)", "distance_to_the_next_conduction_band_eV": 0.26, "hole_mass_mₑ": "over 50", "hole_masses_by_direction_mₑ": {"at 9° from b": 29, "at 14° from the normal to the bc plane": "over 50", "at 5° from the normal to the ab plane": "over 50"}, "hole_density_of_states_mass_mₑ": 18, "effective_density_of_valence_states_at_300_K_per_cm3": 2e+21, "valence_top_at": "zone-boundary point k = (0.5, 0, −0.5)", "distance_to_the_next_valence_band_eV": 0.01}, "structure": {"cell": {"a": 6.833, "b": 7.185, "c": 8.582, "alpha": 111.91, "beta": 93.11, "gamma": 95.44}, "sites": [["N", "2i", 0.2151, 0.647, 0.2304], ["H", "2i", 0.0905, 0.6232, 0.4372], ["H", "2i", 0.175, 0.9945, 0.6106], ["H", "2i", 0.1773, 0.4944, 0.1605], ["H", "2i", 0.346, 0.6771, 0.0289], ["H", "2i", 0.4361, 0.0528, 0.1812], ["Pd", "1a", 0, 0, 0], ["C", "2i", 0.1652, 0.7266, 0.3888], ["C", "2i", 0.2098, 0.9305, 0.481], ["C", "2i", 0.3025, 0.0493, 0.4034], ["C", "2i", 0.3119, 0.7571, 0.1564], ["C", "2i", 0.3579, 0.9633, 0.2407], ["Cl", "2i", 0.1085, 0.7347, 0.7842], ["Cl", "2i", 0.2124, 0.2272, 0.936], ["Cl", "2i", 0.3479, 0.3059, 0.5117]], "relaxed_in": "r²SCAN+rVV10", "starting_structure": "a measured one from the Crystallography Open Database"}, "ground_state": {"method": "r²SCAN+rVV10", "program": "dft", "energy_above_hull_meV_per_atom": 200, "magnetic_order": "none"}, "notes_on_the_results": {"notes": ["Holes, whose edge lies at the zone-boundary point k = (0.5, 0, −0.5): 29.1 mₑ at 9° from b, 52 at 14° from the normal to the bc plane and 310 at 5° from the normal to the ab plane, with a harmonic mean of 53. Their density-of-states mass, with all bands and valleys, is 18.4 mₑ. At the edge's own wavevector, the next band lies 0.12 eV lower. Among the states within 0.1 eV of the edge, that vertical distance falls to about 0.01 eV."], "on_the_method": {"known_error": "We have no test on crystals of molecules or on bands as narrow as its electrons' and holes', whose masses depend strongly on the functional, and whose real carriers often hop as small polarons."}}, "run_times": {"this_property": ["r²SCAN+rVV10 single point with band energies, 4 runs (29 atoms, 32 k-points): from 12 s (bands at 76 k-points) to 21 s (bands at 320 k-points) on 16 vCPUs (AMD EPYC), summing to 64 s.", "BoltzTraP2, band interpolation and Boltzmann transport (29 atoms, 6 bands, 347 irreducible k-points): 4 s on 4 vCPUs (AMD EPYC).", "Together these used 17 vCPU-minutes."]}}